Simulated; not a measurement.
{"series": "Guests making the same hops into vacancies of amorphous WSi₂, in which only the guest changes", "guest": "Si", "host": "amorphous WSi₂", "what": "One Si atom on a site of W, hopping into a vacancy of that site's element beside it. A real glass needn't diffuse by vacancies, which can close up, above all when it's warm.", "method": "Plane-wave PAW DFT in our DFT code, in neutral cells at the host's own lattice, with a Gaussian smearing of 0.1 eV and no vibrational terms. r²SCAN relaxed the atoms to about 0.025 eV/Å, and ran climbing-image elastic bands to 0.06, at the one k-point (¼, ¼, ¼) and without the program's default test that a top has only one unstable direction. Its energies are single points with a search for lower electronic states, on a shifted 2×2×2 mesh, with a smooth cutoff centred on 510 eV, and are extrapolated to no smearing. PBEsol and RPBE have the same structures, scaled to the host's volume in that functional, with no relaxation or search of their own, so a very low barrier can come out negative. They start from r²SCAN's state, or for a foreign guest from V to Ni afresh, with a moment on it.", "search": "The learned potential PET-MAD-S 1.6 tried 24 random vacancies, each with up to three of its nearest like atoms. 23 stayed open at both ends of a hop with a barrier, and each took its easiest such hop. r²SCAN ran 12 of them for the host's own atom, and these are among those that it confirmed. So they aren't a fair sample of all its sites, and probably favour that atom over a guest. A guest starts from that atom's band. The potential also relaxed three bowed paths for it, and r²SCAN ran the lowest that went another way, if that was about as low. Other neighbours' hops, and the vacancy's way back round the guest, weren't tried.", "definitions": "The substitution energy is that of exchanging a host atom for the guest, with both elements as reservoirs. It and the binding count from any lower state to which the host relaxed once its atom was put back (host_settled_by_eV). A vacancy's formation energy is against its own element too. The binding is positive where the guest makes the vacancy cheaper to form. The barrier is the path's top over its start. The activation over the host's own atom is the guest's barrier, less that atom's on the same hop and less the binding. An element's reference is its crystal, relaxed in each functional: diamond-type Si; body-centred cubic W. A rate is (kT/h) exp(−barrier/kT), with that prefactor assumed, for a guest that is already at the start. It ignores the hop back, and so is no rate of diffusion. Neighbours lie within 0.45 Å of the sum of the two covalent radii. Charges and volumes are Bader's, and are null where the program warned of unstable basins at or beside the guest, and for Be, whose charges proved erratic. Moments are Hirshfeld's, and in a host that is otherwise no magnet a small one on the cell alone may be an artefact. atoms_near lists those within 3.6 Å of the guest, by their x, y and z from it in Å. band is at the one k-point, and gives each image's distance of the guest from its start in Å, and its energy in eV. Of the other bands, an unfinished one was usually stopped as too high, so its top is no saddle, and one to no well ends under 0.05 eV below its top. band's_warnings are the program's own codes. estimated_change_at_a_relaxed_volume_eV comes from the pressures and the bulk modulus, and isn't included in any value.", "lab_check": "This sort of host hasn't been checked. In metallic glasses, changes between guests in the main method's mean activation over the host's own atom missed those in measured activation energies of diffusion by 105% of their size.", "known_errors": "Sites differ, and one guest's barriers in one host scatter by a median 60% of their mean. A missed path leaves a barrier too high. Twice as many bowed paths from another seed moved 48 barriers by a mean of 0.000 eV (0.0% of their mean size). Going from the one k-point to the mesh moved 1309 barriers of voids and vacancies by a mean of 0.05 eV (5% of their mean size), and a 3×3×3 mesh then moved 16 voids' barriers by a mean of 0.02 eV (1% of their mean size). VASP's r²SCAN, on the same structures, differed from 23 barriers by a mean of 0.005 eV (0.5% of their mean size). The test of a top's order left 13 voids' barriers unchanged, 12 of them in metallic glasses. Three more, in trial cells of nitrides, gave no comparison, as the repeat found a lower start. No larger cell was tried.", "the_host": {"cells": "3 periodic cells with no surface, chosen from four or five for a low energy and no strong Bragg peak, though so small a cell can be partly ordered or demixed. Learned potentials quenched them from the melt (NEP89, under 1 GPa, at about 2 and 10 K/ps). The learned PET-MAD-S 1.6 annealed each briefly and kept whichever of 580 or more local disturbances, swaps of unlike atoms among them, lowered it, and r²SCAN relaxed it to about zero stress. Such a glass can still settle further, and a deposited film can be more porous, less pure or crystalline.", "atoms_in_a_cell": {"Si": 72, "W": 36}, "in_r²SCAN_without_spin": {"density_g_cm3": 9.02, "one_cell's_rough_bulk_modulus_GPa": 180, "states_at_the_Fermi_level_per_eV_and_atom": 0.32, "mean_Bader_charges_e": {"Si": -0.1, "W": 0.2}}}, "over_the_hops": {"on_W_sites": {"substitution_energy_eV": {"count": 4, "mean": {"r²SCAN": 1.73, "PBEsol": 1.45, "RPBE": 1.49}, "r²SCAN's_range": [0.6], "r²SCAN's_standard_error": 0.47, "methods'_agreement_beyond_0.05_eV": {"on_each_member's_sign": {"agree": 4, "disagree": 0}, "on_each_pair's_order": {"agree": 6, "disagree": 0}}}, "binding_to_the_vacancy_eV": {"count": 2, "mean": {"r²SCAN": 0.15, "PBEsol": 0.16, "RPBE": 0.15}, "r²SCAN's_range": [0.07, 0.24], "r²SCAN's_standard_error": 0.09, "methods'_agreement_beyond_0.05_eV": {"on_each_member's_sign": {"agree": 1, "disagree": 0, "too_close_to_tell": 1}, "on_each_pair's_order": {"agree": 1, "disagree": 0}}}, "barrier_eV": {"count": 4, "mean": {"r²SCAN": 0.96, "PBEsol": 0.95, "RPBE": 0.91}, "r²SCAN's_range": [0.58, 1.38], "r²SCAN's_standard_error": 0.19, "methods'_agreement_beyond_0.05_eV": {"on_each_member's_sign": {"agree": 4, "disagree": 0}, "on_each_pair's_order": {"agree": 5, "disagree": 1}}}, "activation_over_the_host's_own_atom_eV": {"count": 2, "mean": {"r²SCAN": -1.08, "PBEsol": -1.09, "RPBE": -1.06}, "r²SCAN's_range": [-1.68], "r²SCAN's_standard_error": 0.6, "methods'_agreement_beyond_0.05_eV": {"on_each_member's_sign": {"agree": 2, "disagree": 0}, "on_each_pair's_order": {"agree": 1, "disagree": 0}}}}}, "hops": [{"hop": 1, "cell": 1, "between_sites_of": "W", "no_binding": "Beside the vacancy the guest led to an arrangement that is lower for the host's own atom too, and that gain would count as binding.", "barrier_eV": {"r²SCAN": 0.58, "PBEsol": 0.36, "RPBE": 0.54}, "end_over_start_eV": {"r²SCAN": -0.15, "PBEsol": -0.29, "RPBE": -0.07}, "substitution_energy_eV": {"r²SCAN": 2.17, "PBEsol": 1.96, "RPBE": 1.91}, "barrier_of_the_host's_own_atom_eV": {"r²SCAN": 3.1, "PBEsol": 2.87, "RPBE": 2.85}, "vacancy's_formation_energy_with_no_guest_eV": {"PBEsol": 0.67, "RPBE": 0.39}, "log10_of_the_hop's_rate_per_s": {"100 °C": {"r²SCAN": 5.1, "PBEsol": 8.1, "RPBE": 5.5, "spread": 3.0}, "400 °C": {"r²SCAN": 8.8, "PBEsol": 10.5, "RPBE": 9.1, "spread": 1.7}}, "in_r²SCAN": {"with_no_vacancy": {"distance_from_the_site_Å": 0.5, "neighbours": {"Si": {"count": 4, "shortest_Å": 2.33, "mean_Å": 2.42}, "W": {"count": 1, "shortest_Å": 2.71, "mean_Å": 2.71}}, "charge_e": 0.06, "volume_Å³": 14.2, "moment_μB": 0.0}, "at_the_start": {"neighbours": {"Si": {"count": 3, "shortest_Å": 2.31, "mean_Å": 2.32}}, "charge_e": 0.17, "volume_Å³": 15.1, "moment_μB": 0.0}, "at_the_top": {"neighbours": {"Si": {"count": 5, "shortest_Å": 2.34, "mean_Å": 2.5}, "W": {"count": 1, "shortest_Å": 2.75, "mean_Å": 2.75}}, "charge_e": -0.02, "volume_Å³": 16.3, "moment_μB": 0.0}, "moving_most_across_the_top": "Si, 2.5 Å from the guest", "at_the_end": {"neighbours": {"Si": {"count": 3, "shortest_Å": 2.33, "mean_Å": 2.46}, "W": {"count": 1, "shortest_Å": 2.5, "mean_Å": 2.5}}, "charge_e": -0.02, "volume_Å³": 15.2, "moment_μB": 0.0}, "jump_Å": 2.81, "neighbours_left_behind": 3, "other_atoms_that_moved_over_1_Å": ["Si 1.6", "Si 1.5", "Si 1.2", "W 1.2", "Si 1.1", "Si 1.0"], "band": [[0.0, 0.0], [0.2, 0.53], [0.3, 0.3], [0.4, 0.25], [0.6, 0.25], [0.7, 0.38], [1.6, 0.5], [2.4, 0.68], [2.2, 0.38], [2.7, 0.09], [2.8, -0.01]], "moved_with_spin": false, "rise_in_the_cell's_pressure_from_start_to_top_GPa": -1.03, "estimated_change_at_a_relaxed_volume_eV": {"barrier": 0.01}}}, {"hop": 2, "cell": 1, "between_sites_of": "W", "barrier_eV": {"r²SCAN": 0.71, "PBEsol": 0.79, "RPBE": 0.68}, "end_over_start_eV": {"r²SCAN": -0.16, "PBEsol": 0.0, "RPBE": -0.04}, "substitution_energy_eV": {"r²SCAN": 1.39, "PBEsol": 1.04, "RPBE": 1.16}, "binding_to_the_vacancy_eV": {"r²SCAN": 0.07, "PBEsol": 0.05, "RPBE": 0.01}, "activation_over_the_host's_own_atom_eV": {"r²SCAN": -1.68, "PBEsol": -1.68, "RPBE": -1.57}, "barrier_of_the_host's_own_atom_eV": {"r²SCAN": 2.32, "PBEsol": 2.43, "RPBE": 2.23}, "vacancy's_formation_energy_with_no_guest_eV": {"r²SCAN": 2.34, "PBEsol": 2.19, "RPBE": 1.98}, "log10_of_the_hop's_rate_per_s": {"100 °C": {"r²SCAN": 3.3, "PBEsol": 2.2, "RPBE": 3.7, "spread": 1.5}, "400 °C": {"r²SCAN": 7.8, "PBEsol": 7.2, "RPBE": 8.1, "spread": 0.9}}, "in_r²SCAN": {"with_no_vacancy": {"distance_from_the_site_Å": 0.2, "neighbours": {"Si": {"count": 4, "shortest_Å": 2.53, "mean_Å": 2.57}, "W": {"count": 4, "shortest_Å": 2.52, "mean_Å": 2.64}}, "charge_e": -0.01, "volume_Å³": 12.9, "moment_μB": 0.0}, "at_the_start": {"neighbours": {"Si": {"count": 4, "shortest_Å": 2.54, "mean_Å": 2.57}, "W": {"count": 4, "shortest_Å": 2.51, "mean_Å": 2.62}}, "charge_e": 0.0, "volume_Å³": 12.9, "moment_μB": 0.0, "atoms_near": "W 1.25 0.91 1.98; Si -0.30 1.75 -1.81; Si -0.22 -2.09 1.42; Si -0.81 2.26 0.86; W 2.07 -1.46 0.48; W -2.39 0.76 -0.76; Si 1.13 -1.51 -1.84; Si -1.16 -0.89 -2.30; W -1.72 0.08 2.14; Si -2.30 -1.54 0.22; Si 1.67 2.41 -0.18; Si 2.10 1.00 -2.14"}, "at_the_top": {"neighbours": {"Si": {"count": 4, "shortest_Å": 2.26, "mean_Å": 2.43}, "W": {"count": 1, "shortest_Å": 2.44, "mean_Å": 2.44}}, "charge_e": -0.17, "volume_Å³": 16.6, "moment_μB": 0.0, "atoms_near": "Si -1.34 0.30 -1.80; Si -0.24 -0.79 2.23; W 2.07 -0.54 1.17; Si 1.93 -0.97 -1.31; Si -2.39 -0.40 0.84; Si -0.53 2.69 -1.11; Si 1.98 1.98 -1.50; W 1.07 1.73 2.54; W -2.73 1.88 -0.14; Si -0.95 3.08 1.40; Si 0.57 -1.61 -3.07"}, "moving_most_across_the_top": "the guest", "at_the_end": {"neighbours": {"Si": {"count": 5, "shortest_Å": 2.39, "mean_Å": 2.47}, "W": {"count": 1, "shortest_Å": 2.65, "mean_Å": 2.65}}, "charge_e": -0.03, "volume_Å³": 15.6, "moment_μB": 0.0}, "jump_Å": 2.83, "neighbours_left_behind": 5, "other_atoms_that_moved_over_1_Å": [], "band": [[0.0, 0.0], [0.1, 0.06], [0.2, 0.14], [0.5, 0.33], [0.8, 0.55], [1.2, 0.71], [1.9, 0.5], [2.3, 0.21], [2.6, 0.02], [2.7, -0.04], [2.8, -0.2]], "other_bands'_tops_eV": ["0.71"], "moved_with_spin": false, "rise_in_the_cell's_pressure_from_start_to_top_GPa": 0.35, "estimated_change_at_a_relaxed_volume_eV": {"barrier": 0.01}}}, {"hop": 3, "cell": 2, "between_sites_of": "W", "barrier_eV": {"r²SCAN": 1.18, "PBEsol": 1.38, "RPBE": 1.18}, "end_over_start_eV": {"r²SCAN": 0.98, "PBEsol": 1.08, "RPBE": 0.99}, "substitution_energy_eV": {"r²SCAN": 0.6, "RPBE": 0.58}, "binding_to_the_vacancy_eV": {"r²SCAN": 0.24, "PBEsol": 0.27, "RPBE": 0.28}, "activation_over_the_host's_own_atom_eV": {"PBEsol": -0.49, "RPBE": -0.56}, "barrier_of_the_host's_own_atom_eV": {"r²SCAN": 1.42, "PBEsol": 1.6, "RPBE": 1.46}, "vacancy's_formation_energy_with_no_guest_eV": {"PBEsol": 1.51, "RPBE": 1.26}, "log10_of_the_hop's_rate_per_s": {"100 °C": {"r²SCAN": -3.0, "PBEsol": -5.7, "RPBE": -3.0, "spread": 2.7}, "400 °C": {"r²SCAN": 4.3, "PBEsol": 2.8, "RPBE": 4.3, "spread": 1.5}}, "in_r²SCAN": {"with_no_vacancy": {"distance_from_the_site_Å": 0.6, "neighbours": {"Si": {"count": 5, "shortest_Å": 2.4, "mean_Å": 2.48}, "W": {"count": 3, "shortest_Å": 2.58, "mean_Å": 2.65}}, "charge_e": -0.07, "volume_Å³": 14.0, "moment_μB": 0.0}, "at_the_start": {"neighbours": {"Si": {"count": 5, "shortest_Å": 2.35, "mean_Å": 2.48}, "W": {"count": 1, "shortest_Å": 2.52, "mean_Å": 2.52}}, "charge_e": -0.12, "volume_Å³": 15.7, "moment_μB": 0.0, "atoms_near": "Si 0.11 -0.07 -2.35; Si -0.88 -2.13 0.52; Si -2.45 0.00 -0.39; W 0.75 1.61 1.79; Si -1.33 2.08 0.53; Si 2.42 -0.09 1.12; Si -0.76 -0.44 2.67; Si -0.26 2.86 -1.64; Si 2.21 2.48 -0.14; Si 2.81 -0.05 -1.95"}, "at_the_top": {"neighbours": {"Si": {"count": 4, "shortest_Å": 2.33, "mean_Å": 2.39}, "W": {"count": 2, "shortest_Å": 2.96, "mean_Å": 3.06}}, "charge_e": 0.03, "volume_Å³": 16.6, "moment_μB": 0.0}, "moving_most_across_the_top": "the guest", "at_the_end": {"neighbours": {"Si": {"count": 3, "shortest_Å": 2.39, "mean_Å": 2.42}, "W": {"count": 2, "shortest_Å": 2.65, "mean_Å": 2.68}}, "charge_e": -0.08, "volume_Å³": 16.9, "moment_μB": 0.0}, "jump_Å": 2.52, "neighbours_left_behind": 4, "other_atoms_that_moved_over_1_Å": [], "band": [[0.0, 0.0], [0.0, 0.07], [0.2, 0.24], [0.9, 0.91], [1.3, 0.98], [1.6, 0.96], [1.8, 1.16], [2.2, 1.2], [2.5, 1.1], [2.5, 1.04], [2.5, 1.05]], "band's_warnings": ["neb_end_point"], "other_bands'_tops_eV": ["1.34"], "moved_with_spin": false, "rise_in_the_cell's_pressure_from_start_to_top_GPa": 0.72, "estimated_change_at_a_relaxed_volume_eV": {"barrier": -0.01}}, "notes_on_the_results": {"doubts": ["At the end, a host atom lies over 1 Å from its place in the hop of the host's own atom."]}}, {"hop": 4, "cell": 3, "between_sites_of": "W", "no_binding": "The guest's places with and without the vacancy are 1.7 Å apart, so the difference between two sites might count as binding.", "doubts": ["At the start, the guest lies over 1 Å from its place in the hop of the host's own atom.", "Some of these results are doubtful; see the notes after them."], "barrier_eV": {"r²SCAN": 1.38, "PBEsol": 1.28, "RPBE": 1.25}, "end_over_start_eV": {"r²SCAN": 1.0, "PBEsol": 0.8, "RPBE": 0.92}, "substitution_energy_eV": {"PBEsol": 2.32, "RPBE": 2.3}, "barrier_of_the_host's_own_atom_eV": {"r²SCAN": 2.56, "PBEsol": 2.48, "RPBE": 2.4}, "vacancy's_formation_energy_with_no_guest_eV": {"r²SCAN": 1.39, "PBEsol": 1.53, "RPBE": 1.28}, "log10_of_the_hop's_rate_per_s": {"100 °C": {"r²SCAN": -5.8, "PBEsol": -4.4, "RPBE": -4.0, "spread": 1.8}, "400 °C": {"r²SCAN": 2.8, "PBEsol": 3.6, "RPBE": 3.8, "spread": 1.0}}, "host_settled_by_eV": {"r²SCAN": 0.59}, "in_r²SCAN": {"with_no_vacancy": {"distance_from_the_site_Å": 0.8, "neighbours": {"Si": {"count": 4, "shortest_Å": 2.44, "mean_Å": 2.45}, "W": {"count": 2, "shortest_Å": 2.56, "mean_Å": 2.63}}, "charge_e": 0.01, "volume_Å³": 14.1, "moment_μB": 0.0}, "at_the_start": {"neighbours": {"Si": {"count": 4, "shortest_Å": 2.4, "mean_Å": 2.48}, "W": {"count": 2, "shortest_Å": 2.57, "mean_Å": 2.57}}, "charge_e": -0.13, "volume_Å³": 15.8, "moment_μB": 0.0, "atoms_near": "Si -0.23 -1.56 1.80; Si -1.46 1.48 -1.37; Si 0.27 1.52 1.96; Si -2.11 -0.85 -1.16; W 0.64 2.46 -0.34; W 2.56 -0.21 -0.25; Si 1.48 -2.41 0.06; Si 1.50 0.25 -2.59; Si -3.01 -1.27 0.94; Si 0.65 -1.89 -2.98"}, "at_the_top": {"neighbours": {"Si": {"count": 4, "shortest_Å": 2.31, "mean_Å": 2.44}, "W": {"count": 2, "shortest_Å": 2.76, "mean_Å": 2.96}}, "charge_e": -0.03, "volume_Å³": 15.5, "moment_μB": 0.0, "atoms_near": "Si 2.00 0.88 0.76; Si 0.66 -2.29 0.56; Si -0.62 0.47 -2.34; Si -0.86 0.83 2.24; W 1.65 1.55 -1.58; Si -0.58 2.73 -1.10; Si -2.86 -0.07 0.98; Si -1.05 -1.75 2.24; Si -2.16 -2.12 -0.15; Si -1.22 -1.78 -2.18; W 0.36 2.90 1.21; Si -3.02 1.83 -0.62; Si 1.79 -0.61 -3.06"}, "moving_most_across_the_top": "the guest", "at_the_end": {"neighbours": {"Si": {"count": 5, "shortest_Å": 2.42, "mean_Å": 2.48}, "W": {"count": 2, "shortest_Å": 2.59, "mean_Å": 2.68}}, "charge_e": -0.02, "volume_Å³": 14.1, "moment_μB": 0.0}, "jump_Å": 2.22, "neighbours_left_behind": 2, "other_atoms_that_moved_over_1_Å": ["Si 1.6", "Si 1.0"], "band": [[0.0, 0.0], [0.1, 0.14], [0.1, 0.14], [0.3, 0.23], [0.9, 0.98], [1.7, 1.25], [2.0], [2.1, 1.04], [2.1, 0.89], [2.1, 0.99], [2.2, 1.03]], "band's_warnings": ["neb_end_point"], "other_bands'_tops_eV": ["1.54"], "moved_with_spin": false, "rise_in_the_cell's_pressure_from_start_to_top_GPa": 0.35, "estimated_change_at_a_relaxed_volume_eV": {"barrier": 0.0}}, "notes_on_the_results": {"doubts": ["The host settled by 0.6 eV around this guest, so its cell is no longer quite the one that other guests met."]}}], "run_times": ["r²SCAN relaxations and elastic bands in our DFT code, for a hop into a vacancy, 4 runs (107 atoms): 31 to 55 s each on one H200.", "searches for lower electronic states, and single points in r²SCAN, PBEsol and RPBE, in our DFT code, 6 runs (107 to 108 atoms): 21 to 77 s each on one H200.", "a search for paths on the learned potential PET-MAD-S 1.6, 4 runs (107 atoms): 437 to 547 s each on 4 vCPUs (AMD EPYC).", "r²SCAN relaxations and elastic bands in our DFT code, for a hop into a vacancy, 4 runs (107 atoms): 785 to 1,591 s each on 16 vCPUs (AMD EPYC 9R45, Intel Xeon).", "searches for lower electronic states, and single points in r²SCAN, PBEsol and RPBE, in our DFT code, 9 runs (107 to 108 atoms): 509 to 4,573 s each on 16 vCPUs (AMD EPYC, AMD EPYC 9755, Intel Xeon, Intel Xeon 6975P-C).", "r²SCAN relaxations in our DFT code, of a guest on the host's site, 4 runs (108 atoms): 78 to 215 s each on 8 vCPUs (AMD EPYC).", "r²SCAN relaxation of an element's crystal in our DFT code, 2 runs (1 to 2 atoms): 6 to 9 s each on 8 vCPUs (AMD EPYC).", "PBEsol relaxation of an element's crystal in our DFT code, 2 runs (1 to 2 atoms): 5 to 7 s each on 8 vCPUs (AMD EPYC).", "RPBE relaxation of an element's crystal in our DFT code, 2 runs (1 to 2 atoms): 6 to 8 s each on 8 vCPUs (AMD EPYC).", "searches for lower electronic states, and single points in r²SCAN, PBEsol and RPBE, in our DFT code (108 atoms): 27 s on one H100."]}